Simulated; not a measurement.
{"formula": "VCr2", "space_group": "Cmcm", "property": "magnetic ground state among collinear orders", "method": {"name": "r²SCAN", "program": "dft", "known_error": "On metals of V to Ni other than oxides and halides in our tests, it told rightly whether a magnet has a net moment or is an antiferromagnet in 82 of 96, made strong magnets' net moments 14% too large on average, and gave moments to 13 of 22 that have no magnetic order. Its competing phases and elements may have used any of our builds. Put on one zero, their energies agreed within 0.13 meV per atom in nine of ten, but about one magnetic run in fifty ended in another state."}, "notes": ["The moments are spins alone, and a site's is that within a sphere whose radius is about 0.4 of its atom's shortest bond.", "A label such as Cr1 counts that element's sites, in the structure's order.", "r²SCAN puts the magnetic metals Cr, Fe and Co too low in energy beside many of their compounds, so one that has been made can seem unstable, most of all where that element is among its competing phases.", "Plain r²SCAN's moments in the antiferromagnetic metals that we tested were about right where the measured ones are large, but 1 to 2 μB too high where those are about 2 μB or less. Plain r²SCAN also gives moments, small or large, to many metals that have no magnetic order."], "caution": "Some of these results are doubtful; see the notes after them.", "values": {"magnetic_order": "antiferromagnetic", "kind_of_order_is_decided_in_this_method": true, "net_moment_μB_per_formula_unit": 0.0, "site_moments_μB": {"V": [1.2, -1.2], "Cr1": [1.86, -1.86], "Cr2": [2.22, -2.22]}, "list_of_orders": [{"order": "the ground state's order (spins opposed in all of the Cr1–Cr2 pairs at 2.53 Å, all of the Cr2–Cr2 pairs at 2.54 Å and all of the Cr1–V pairs at 2.55 Å)", "energy_meV_per_magnetic_atom": -108}, {"order": "spins opposed in all of the Cr1–Cr2 pairs at 2.53 Å, all of the Cr2–Cr2 pairs at 2.54 Å and 2/3 of the Cr1–V pairs at 2.55 Å (0.8 μB on V)", "energy_meV_per_magnetic_atom": -83}, {"order": "spins opposed in all of the Cr1–Cr2 pairs at 2.53 Å, none of the Cr2–Cr2 pairs at 2.54 Å and all of the Cr1–V pairs at 2.55 Å (0.8 μB on V and 0.3 to 1.3 μB on Cr)", "energy_meV_per_magnetic_atom": 0}]}, "structure": {"cell": {"a": 2.95, "b": 12.589, "c": 4.137}, "sites": [["V", "4c", 0, 0.0807, 0.25], ["Cr", "4c", 0, 0.4151, 0.25], ["Cr", "4c", 0, 0.7518, 0.25]], "relaxed_in": "r²SCAN", "starting_structure": "a calculated one from the Alexandria database"}, "ground_state": {"method": "r²SCAN", "program": "dft", "energy_above_hull_meV_per_atom": 27}, "notes_on_the_results": {"notes": ["By their coarse meshes of k-points, the list's energies can be several meV off.", "Spins are opposed in all of the Cr1–Cr2 pairs at 2.53 Å and in all of the Cr2–Cr2 pairs at 2.54 Å. The spins form alternating (100) layers, 1.5 Å apart.", "This is the lowest state found from 35 collinear starts. The list's distances and energies, per V or Cr atom, are from rougher runs with fewer k-points, on one structure close to the final one. With the two compared states relaxed and with the full k-points, this state lies 62 meV per V or Cr atom below the state without moments."]}}